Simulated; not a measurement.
{"formula": "CrZr2Se4", "space_group": "C2/m", "property": "Bader charges", "method": {"name": "r²SCAN, with Bader's analysis of the density", "program": "our DFT code", "known_error": "In our tests on over 100 crystals, our DFT code's and VASP's mean charges of an element differed by 0.01 e in the median, and by about 0.3 e at most, in perchlorates, where our DFT code's match a calculation with all the electrons."}, "notes": ["Sites are numbered by element in the order of the structure's list, and are given only where an element's atoms differ by 0.05 e or more.", "A Bader charge is not an oxidation state: in a salt it's usually smaller, and in an alloy it also counts how the atoms share the space.", "Our own script averages the atoms' charges, and gives any maximum of the density on a bond between two like atoms of a non-metal or metalloid to those atoms.", "Electrons between the atoms, as in an electride, count as an atom's unless the density has a maximum there.", "The remaining notes are on the crystal's structure and ground state.", "Without a U, r²SCAN can turn an insulating sulfide or selenide with moments into a metal, as r²SCAN did GaV₄S₈ in our tests, though most such metals had no gap in HSE06 either.", "r²SCAN can give a metal moments that are too large, or that the real one lacks, and can choose the wrong order.", "r²SCAN puts the magnetic metals Cr, Fe and Co too low in energy beside many of their compounds, so this crystal's energy above the hull may be too high."], "values": {"mean_charges_e": {"Cr": 1.06, "Zr": 1.82, "Se": -1.17}, "charges_of_unlike_sites_e": {"Se1": -1.14, "Se2": -1.21}, "mean_basin_volumes_Å3": {"Cr": 12.2, "Zr": 14.1, "Se": 28.7}}, "structure": {"cell": {"a": 14.355, "b": 3.745, "c": 6.473, "beta": 117}, "sites": [["Cr", "2a", 0, 0, 0], ["Zr", "4i", 0.2547, 0, 0.262], ["Se", "4i", 0.1188, 0, 0.4473], ["Se", "4i", 0.3771, 0, 0.0418]], "relaxed_in": "r²SCAN", "starting_structure": "a calculated one from the Alexandria database"}, "ground_state": {"method": "r²SCAN", "program": "our DFT code", "energy_above_hull_meV_per_atom": 12, "magnetic_order": "antiferromagnetic"}, "run_times": {"this_property": ["Our DFT code, r²SCAN single point with Bader charges (14 atoms, 288 k-points, spin-polarised): 60 s on 16 vCPUs (AMD EPYC)."]}}